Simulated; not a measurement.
{"formula": "BaCa2V2O8", "space_group": "R-3", "property": "band gap", "method": {"name": "HSE06, without phonons or spin–orbit coupling, but for the values that name the coupling", "program": "dft"}, "notes": ["HSE06's band edges were sought on its k-mesh, at points where the ground state's bands lie at or near their edges, and where its own levels pointed to a narrower gap. So a place that symmetry doesn't fix is usually taken from those bands, and is only rough.", "Coordinates of k are in the reciprocal axes of the conventional cell."], "values": {"band_gap_eV": 5.39, "gap_type": "indirect", "valence_top_at": "near k = (0.21, −0.13, 1.33)", "conduction_bottom_at": "zone-boundary point k = (0.5, 0, 0.5)", "least_direct_gap_eV": 5.44, "least_direct_gap_at": "near k = (0.57, −0.21, 0.88)", "band_gap_with_spin_orbit_eV": 5.39}, "structure": {"cell": {"a": 5.562, "c": 19.838}, "sites": [["Ba", "3a", 0, 0, 0], ["Ca", "6c", 0, 0, 0.199], ["V", "6c", 0, 0, 0.4115], ["O", "6c", 0, 0, 0.3264], ["O", "18f", 0.0096, 0.4191, 0.2269]], "relaxed_in": "r²SCAN", "starting_structure": "a calculated one from the Open Quantum Materials Database"}, "ground_state": {"method": "r²SCAN", "program": "dft", "energy_above_hull_meV_per_atom": 0, "band_gap_eV": 4.15, "magnetic_order": "none"}, "notes_on_the_results": {"notes": ["Spin–orbit coupling doesn't change the gap in r²SCAN on this structure, and so is taken not to change HSE06's."], "on_the_method": {"known_error": "In our tests on 35 oxides of early transition metals to which it gave over 4 eV, HSE06's gap was always wider than the measured one, mostly an edge of absorption, by 1.0 eV on average."}}, "run_times": {"this_property": ["HSE06 single point with band energies (13 atoms, 32 k-points, bands at 4 k-points): 14 s on 16 vCPUs (AMD EPYC).", "r²SCAN+SOC single point with band energies (13 atoms, 4×4×4 k-mesh, with a search for the band edges over many further k-points): 9 s on 16 vCPUs (AMD EPYC).", "Together these used 6.1 vCPU-minutes.", "Of these, the runs added for a study of the band edges with spin–orbit coupling (methods run: r²SCAN+SOC) used 2.4 vCPU-minutes.", "A calculation may also rest on runs that weren't added for it."]}}